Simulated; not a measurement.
{"formula": "LuVO4", "space_group": "I4_1/amd", "property": "the optical frequencies, with the atoms that move in each", "method": {"name": "lattice dynamics at Γ, starting from the crystal as relaxed in LAK", "program": "VASP 6.6.1", "run_in": "LAK", "as_run": ["VASP calculated the vibrations at Γ from displacements in LAK, for the relaxed crystal."], "in_general": "The harmonic frequencies at the zone centre of the primitive cell are calculated in the ground state's own method and magnetic order, for a metal or an insulator. They leave out the longitudinal shift, anharmonicity and the rest of the zone, so they can't show that a crystal is stable. Against 15 or more crystals' measurements, r²SCAN's and HSE06's highest frequency was typically 2 or 3% off, more if soft. Our DFT code gives the force constants, or VASP the forces on displaced atoms, from which our own scripts take them. The scripts impose the crystal's symmetry and the acoustic sum rule, and find the modes."}, "notes": ["VASP calculated the vibrations at Γ from displacements in LAK, for the relaxed crystal."], "structure": {"origin_choice": 2, "cell": {"a": 7.061, "c": 6.263}, "sites": [["Lu", "4a", 0, 0.75, 0.125], ["V", "4b", 0, 0.25, 0.375], ["O", "16h", 0, 0.0638, 0.1994]], "relaxed_in": "LAK", "starting_structure": "a measured one from the Crystallography Open Database"}, "values": {"lowest_optical_vibration_at_Γ_in_cm⁻¹": 102, "highest_vibration_at_Γ_without_the_longitudinal_shift_in_cm⁻¹": 919}, "notes_on_the_results": {"notes": ["Optical vibrations at Γ in cm⁻¹, each with the element that has the largest share of its kinetic energy: 102 (100% O), 112 (×2, 83% Lu), 116 (96% Lu), 164 (×2, 85% O), 189 (×2, 37% O), 191 (100% O), 194 (50% O), 257 (×2, 93% O), 262 (×2, 50% O), 269 (100% O), 275 (49% O), 321 (×2, 79% O), 359 (100% O), 388 (100% O), 403 (×2, 87% O), 454 (65% O), 462 (100% O), 500 (79% O), 790 (×2, 69% O), 819 (64% O), 834 (70% O), 850 (×2, 72% O), 898 (100% O), 919 (100% O). In a polar crystal these are the transverse frequencies.", "Each element's frequency in cm⁻¹, if one of its atoms moved in every primitive cell, all in step, with the other atoms held, as a root mean square over sites and directions: Lu 138, V 510 and O 507. The root mean square of all the frequencies at Γ, with the three acoustic ones as zero, is 467 cm⁻¹."]}, "run_times": {"this_calculation": ["VASP, LAK forces in one displaced cell for Γ phonons, 12 runs (12 atoms, 4×4×4 k-mesh): 2.0 to 4.1 min each on 16 vCPUs, summing to 38 min."]}}